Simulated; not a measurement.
{"material": "amorphous La₃₆Si₃₆B₂₈ oxynitride with 27% N", "family": "silicate glasses and oxynitrides", "design": {"base": "Si", "second": "B", "second_percent": 28, "third": "La", "third_percent": 36, "fourth": null, "fourth_percent": 0, "nitrogen": 27}, "nominal_atomic_percent": {"B": 11.29, "La": 14.52, "N": 16.11, "O": 43.57, "Si": 14.52}, "method": "One cell of this glass, which learned potentials quenched from the melt and DFT then relaxed. One cell's values scatter about the glass's. Springs kept the hot anions from pairing. So fast a quench leaves more disorder than a real glass has, and the composition may really crystallise or unmix. VASP then calculated the cells in r²SCAN+rVV10 at one k-point, without spin. A cell counts as relaxed if no force is over 0.15 eV/Å. A learned potential proposes how the ions follow a strain or a field, and directions in which it slides are pinned. That can leave one cell's modulus a fifth too high. The moduli are Voigt's averages, an upper bound. Neighbours are counted within 1.32 times the cation's usual distance to its three nearest anions, and their means are over the cations. The mean bond length averages each kind of bond's median. The formation energy is from the elements' crystals and molecules, whose runs had their own cutoff and k-meshes, with no correction. The electrons' responses are plain r²SCAN's. The spectrum is of independent electrons on a finer mesh, with the empty bands raised by HSE06's shift. Tauc's line is fitted where α is 30,000 to 200,000 per cm, and no gap is given where it ends well below the cells' lowest transitions. The index is at 633 nm, from ε∞ in a finite field, with that spectrum's dispersion.", "check_against_measurements": {"summary": "Against measurements on dense films and bulk glasses of oxides and oxynitrides, this method's mean error, and its root-mean-square error in a change, were: density 1% low and 5% (45 cases); Young's modulus 18% low and 21% (29 cases); index 1% high and 3% (34 cases); dielectric constant κ 3% low and 37% (76 cases); Tauc gap 13% low and 23% (31 cases, and 1 with no value). Over amorphous materials of all sorts, they were 1% high and 2% for 50 bond lengths, and 1% high and 13% for 53 coordination numbers. No formation energy or thermal conductivity was compared.", "properties": {"density": {"bar": "met", "least_change_taken_as_resolved": "12%"}, "Young's modulus": {"bar": "missed, with an error in a change of 21% (23% among films), against a bar of 11% and 64% for predicting no change", "least_change_taken_as_resolved": "26%"}, "refractive index": {"bar": "missed, with an error in a change of 4.1% among films, against a bar of 3.5% and 19% for predicting no change", "least_change_taken_as_resolved": "7%"}, "dielectric constant κ": {"bar": "missed, with an error in a change of 37% (45% among films), against a bar of 15% and 90% for predicting no change", "least_change_taken_as_resolved": "57%"}, "Tauc gap": {"bar": "missed, with an error in a change of 23%, against a bar of 9% and 39% for predicting no change", "least_change_taken_as_resolved": "26%"}, "mean bond length": {"bar": "missed, with an error in a change of 2.7% among films, against a bar of 2% and 22% for predicting no change", "least_change_taken_as_resolved": "4%"}, "mean coordination number": {"bar": "missed, with an error in a change of 13% (15% among films), against a bar of 10% and 69% for predicting no change", "least_change_taken_as_resolved": "17%"}}}, "atoms_in_the_cell": {"B": 12, "La": 14, "N": 16, "O": 45, "Si": 15}, "density_g_per_cm3": 3.962, "youngs_modulus_gpa": 64.199, "mean_coordination": 4.732, "mean_bond_length_angstrom": 2.059, "formation_energy_ev_per_atom": -2.657, "static_dielectric_constant": 11.514, "refractive_index": 1.82, "tauc_gap_ev": 4.878, "bulk_modulus_gpa": 51.715, "shear_modulus_gpa": 24.824, "electronic_dielectric_constant": 3.236, "hse06_gap_between_levels_at_gamma_ev": 4.431, "failures": [], "structure_from_the_learned_potential": {"cubic_cell_side_angstrom": 11.368, "positions_angstrom": {"B": [[6.191, 6.953, 10.1], [1.519, 2.447, 0.066], [8.25, 0.569, 5.291], [10.657, 5.258, 5.876], [1.233, 6.542, 11.143], [4.939, 0.575, 1.486], [2.151, 1.023, 7.499], [10.521, 3.397, 7.893], [6.086, 4.726, 10.888], [1.713, 0.241, 5.818], [3.262, 6.882, 1.606], [3.432, 10.348, 0.548]], "La": [[1.533, 6.74, 7.388], [3.606, 3.183, 6.634], [9.688, 6.595, 10.265], [6.551, 9.111, 0.882], [7.871, 1.348, 8.204], [3.44, 3.996, 1.355], [0.787, 0.358, 2.214], [4.531, 1.839, 10.153], [4.192, 9.534, 8.263], [9.276, 8.993, 5.971], [6.332, 2.223, 3.373], [10.721, 2.024, 5.299], [10.492, 7.336, 2.643], [3.973, 9.5, 3.673]], "N": [[4.624, 11.096, 0.331], [0.944, 6.071, 9.797], [3.217, 6.053, 2.712], [1.35, 11.016, 4.606], [4.998, 7.81, 10.032], [1.712, 1.658, 6.23], [10.994, 3.627, 9.266], [0.442, 8.86, 6.338], [2.026, 3.551, 10.727], [8.137, 1.772, 1.551], [9.753, 8.945, 10.501], [2.032, 10.976, 7.163], [10.739, 4.349, 6.805], [5.325, 6.756, 4.663], [2.638, 6.697, 0.28], [6.314, 5.523, 9.678]], "O": [[8.837, 8.869, 1.666], [9.275, 1.586, 10.321], [6.847, 6.247, 2.597], [4.709, 4.083, 3.655], [1.997, 8.4, 4.118], [10.806, 9.195, 3.937], [10.525, 2.329, 2.924], [10.015, 2.178, 7.544], [10.694, 10.672, 1.064], [2.072, 4.453, 8.043], [5.757, 5.408, 7.01], [5.175, 3.293, 8.357], [6.822, 1.41, 10.382], [0.382, 1.705, 11.11], [11.124, 10.286, 8.561], [8.564, 10.314, 8.207], [3.059, 9.42, 10.887], [10.042, 3.495, 0.54], [10.783, 6.145, 4.98], [2.138, 2.043, 1.234], [6.218, 8.738, 3.169], [5.588, 0.254, 7.81], [7.138, 11.181, 5.684], [8.159, 10.839, 0.149], [4.908, 1.955, 1.374], [7.277, 7.449, 10.743], [0.222, 6.885, 0.616], [8.136, 1.88, 4.961], [4.938, 4.039, 11.007], [2.703, 10.384, 1.704], [3.486, 5.469, 5.548], [5.373, 0.051, 2.679], [9.479, 11.365, 5.408], [3.993, 7.484, 7.106], [9.762, 7.968, 8.11], [7.692, 3.746, 8.089], [5.095, 1.518, 5.461], [8.11, 7.487, 4.6], [9.097, 6.14, 1.19], [1.973, 8.707, 8.502], [4.239, 7.921, 1.37], [6.974, 4.645, 0.568], [2.87, 1.596, 8.458], [4.703, 10.179, 5.858], [8.471, 4.105, 2.666]], "Si": [[7.856, 5.325, 1.734], [0.985, 9.729, 7.679], [10.505, 2.626, 10.586], [6.723, 7.35, 3.823], [0.85, 9.338, 4.76], [9.35, 2.861, 1.933], [4.194, 5.594, 3.98], [9.481, 9.823, 0.511], [8.044, 1.115, 0.038], [4.763, 6.408, 6.233], [5.563, 0.142, 6.174], [1.254, 4.408, 9.472], [9.733, 9.433, 8.915], [3.719, 7.926, 11.081], [6.303, 4.495, 8.297]]}}, "structure_relaxed_by_dft": {"cubic_cell_side_angstrom": 11.297, "positions_angstrom": {"B": [[6.159, 7.017, 10.025], [1.471, 2.439, 0.268], [8.252, 0.606, 5.248], [10.589, 5.169, 5.78], [1.153, 6.413, 11.157], [4.862, 0.562, 1.294], [2.183, 0.96, 7.306], [10.529, 3.484, 7.884], [5.765, 4.756, 10.818], [1.756, 0.134, 5.657], [3.156, 6.806, 1.792], [3.288, 10.299, 0.489]], "La": [[1.711, 6.574, 7.409], [3.751, 3.084, 6.511], [9.578, 6.618, 10.009], [6.399, 9.063, 0.89], [7.817, 1.531, 8.13], [3.468, 3.962, 1.392], [0.683, 0.316, 2.265], [4.493, 1.857, 9.961], [4.14, 9.505, 8.363], [9.289, 9.048, 5.894], [6.299, 2.126, 3.296], [10.706, 2.145, 5.256], [10.091, 7.091, 2.569], [3.941, 9.574, 3.691]], "N": [[4.455, 11.043, 0.144], [1.018, 5.979, 9.771], [3.231, 5.907, 2.84], [1.418, 10.745, 4.494], [4.904, 7.746, 10.197], [1.799, 1.583, 6.006], [11.025, 3.537, 9.25], [0.483, 8.632, 6.26], [2.037, 3.451, 10.778], [8.055, 1.755, 1.522], [9.853, 8.984, 10.405], [2.051, 10.834, 7.026], [10.835, 4.534, 6.904], [5.378, 6.729, 4.7], [2.518, 6.596, 0.468], [6.291, 5.544, 9.735]], "O": [[8.684, 8.72, 1.541], [9.248, 1.522, 10.25], [6.911, 6.417, 2.572], [4.772, 3.996, 3.846], [2.218, 8.184, 4.179], [10.876, 8.86, 3.799], [10.382, 2.416, 2.961], [9.976, 2.312, 7.416], [10.374, 10.74, 1.191], [2.225, 4.314, 8.081], [6.032, 5.539, 7.032], [5.513, 3.252, 8.142], [6.77, 1.479, 10.301], [0.406, 1.616, 11.149], [11.046, 10.265, 8.312], [8.516, 10.521, 8.242], [2.869, 9.287, 10.868], [9.993, 3.45, 0.533], [10.563, 5.735, 4.65], [1.938, 2.194, 1.546], [6.186, 8.811, 3.238], [5.572, 0.298, 7.783], [7.201, 11.069, 5.677], [7.993, 10.732, 0.092], [4.814, 1.945, 1.268], [7.279, 7.712, 10.31], [0.067, 6.7, 0.634], [8.046, 1.929, 5.018], [4.645, 4.047, 10.663], [2.63, 10.415, 1.683], [3.609, 5.436, 5.699], [5.412, 11.27, 2.411], [9.511, 0.079, 5.219], [4.13, 7.442, 7.247], [9.519, 8.081, 8.011], [7.983, 4.006, 8.246], [5.067, 1.321, 5.33], [8.122, 7.536, 4.603], [8.723, 5.954, 0.783], [1.954, 8.627, 8.47], [4.079, 7.915, 1.537], [6.281, 4.697, 0.831], [2.909, 1.527, 8.275], [4.796, 9.959, 5.928], [8.292, 4.127, 2.559]], "Si": [[7.571, 5.289, 1.627], [1.0, 9.594, 7.553], [10.489, 2.546, 10.545], [6.709, 7.421, 3.858], [0.953, 9.055, 4.679], [9.241, 2.876, 1.899], [4.253, 5.534, 4.085], [9.357, 9.766, 0.472], [7.981, 1.085, 0.006], [4.905, 6.424, 6.306], [5.607, 0.032, 6.171], [1.343, 4.306, 9.486], [9.649, 9.531, 8.853], [3.569, 7.831, 11.17], [6.498, 4.587, 8.307]]}}, "run_times": ["melt and quench on the learned potential PET-MAD-S 1.6 (with VASP's single points, to correct its pressure), 6 runs (99 to 104 atoms): 6,737 to 10,168 s each on 4 vCPUs (AMD EPYC).", "r²SCAN+rVV10 relaxation in VASP, 6 runs (99 to 104 atoms): 853 to 2,289 s each on 16 vCPUs (AMD EPYC, Intel Xeon).", "r²SCAN response to a field in VASP, 4 runs (99 to 104 atoms): 2,055 to 4,153 s each on 16 vCPUs (AMD EPYC).", "r²SCAN+rVV10 force constants in VASP, 4 runs (99 to 104 atoms): 602 to 1,237 s each on 16 vCPUs (AMD EPYC, Intel Xeon).", "r²SCAN+rVV10 elastic constants in VASP, 6 runs (99 to 104 atoms): 1,343 to 2,002 s each on 16 vCPUs (AMD EPYC, Intel Xeon).", "HSE06 levels in VASP, 4 runs (99 to 104 atoms): 208 to 329 s each on 16 vCPUs (AMD EPYC, Intel Xeon).", "r²SCAN optical spectrum in VASP, 4 runs (99 to 104 atoms): 858 to 1,428 s each on 16 vCPUs (AMD EPYC).", "r²SCAN response to a field in VASP (again, by damped steps, as the Born charges had missed their sum rule) (104 atoms): 3,001 s on 16 vCPUs (AMD EPYC)."]}